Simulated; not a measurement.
{"material": "amorphous Fe₆₄Hf₁₉B₁₇", "nominal_atomic_percent": {"B": 17.0, "Fe": 64.0, "Hf": 19.0}, "how_its_cells_were_made": "The learned potential PET-OMat-S 1.0 cooled 4 melts of about 100 atoms (starting temperature 3500 to 4200 K) at 98 to 110 K/ps, with its pressure corrected to DFT's, to 45% of their starting temperature, and then to 300 K in a few ps. VASP, in r²SCAN at one k-point, with collinear spin from a ferromagnetic start, then relaxed each glass's atoms and volume at 0 K. So fast a quench leaves more disorder than a real glass has, and the composition may really crystallise or unmix.", "cell": "Number 4 of 4. One cell's values scatter about the glass's.", "atoms_in_the_cell": {"B": 18, "Fe": 65, "Hf": 19}, "structure": {"method": "A learned potential's quench, relaxed in r²SCAN by VASP.", "cubic_cell_side_angstrom": 10.801, "positions_angstrom": {"B": [[2.03, 1.58, 4.59], [9.9, 3.58, 3.72], [7.41, 9.54, 4.8], [10.25, 8.77, 10.33], [2.2, 5.35, 6.48], [4.69, 4.2, 0.58], [3.65, 4.46, 9.91], [6.83, 5.99, 3.37], [0.37, 0.61, 8.82], [3.91, 1.33, 0.07], [9.66, 3.37, 8.46], [9.37, 7.27, 10.47], [0.99, 2.19, 1.12], [6.7, 1.89, 4.03], [2.77, 7.95, 10.68], [4.38, 9.49, 3.31], [0.34, 10.0, 2.64], [6.61, 4.87, 8.38]], "Fe": [[8.12, 6.0, 7.3], [1.88, 8.71, 5.73], [5.85, 6.37, 5.24], [7.33, 8.4, 8.29], [5.55, 5.52, 10.02], [3.55, 6.01, 0.48], [1.2, 9.53, 9.39], [3.53, 6.94, 6.61], [7.67, 7.85, 5.96], [3.51, 10.62, 4.83], [9.29, 10.34, 8.98], [10.14, 5.4, 8.91], [1.71, 6.3, 4.75], [10.12, 3.32, 1.57], [1.86, 1.15, 10.23], [8.23, 5.4, 5.01], [3.01, 2.71, 8.99], [9.91, 5.75, 1.01], [8.36, 3.01, 5.03], [8.1, 1.78, 8.93], [8.03, 3.66, 7.44], [4.28, 4.7, 7.8], [9.65, 7.88, 8.43], [8.28, 0.67, 4.67], [3.95, 8.1, 1.75], [7.91, 1.1, 0.35], [2.97, 8.8, 8.0], [6.09, 4.17, 6.33], [3.79, 7.59, 4.3], [10.3, 2.2, 9.98], [6.12, 8.21, 3.63], [3.92, 4.86, 5.36], [7.7, 6.48, 9.56], [8.25, 2.22, 2.63], [6.43, 3.97, 3.94], [8.45, 4.8, 2.62], [8.49, 7.46, 3.7], [10.6, 1.37, 2.9], [10.1, 7.17, 5.86], [1.09, 7.05, 7.49], [5.92, 10.78, 3.87], [9.56, 9.42, 5.18], [4.11, 2.38, 6.98], [6.43, 4.62, 1.46], [8.05, 10.07, 6.81], [6.8, 10.65, 8.73], [0.1, 8.18, 3.68], [3.44, 10.0, 0.23], [1.85, 4.87, 8.34], [2.24, 9.05, 3.3], [5.68, 6.67, 7.72], [0.13, 2.25, 5.03], [3.24, 6.58, 9.07], [1.38, 9.07, 0.98], [8.04, 9.21, 10.64], [5.81, 9.63, 1.66], [0.84, 2.74, 8.15], [9.95, 8.12, 1.51], [0.72, 10.68, 4.61], [5.71, 0.25, 10.71], [10.4, 5.71, 3.58], [0.83, 7.07, 10.15], [3.18, 3.01, 0.96], [0.1, 9.54, 7.22], [2.16, 3.3, 6.1]], "Hf": [[7.19, 7.13, 1.27], [5.61, 2.82, 9.47], [5.22, 8.3, 9.93], [9.7, 1.35, 6.94], [8.37, 10.0, 2.55], [5.29, 9.11, 6.33], [1.61, 6.68, 2.03], [5.66, 2.09, 1.75], [4.27, 2.4, 4.38], [1.58, 3.65, 3.25], [1.19, 4.28, 10.69], [2.53, 0.68, 2.29], [4.45, 5.4, 2.83], [10.56, 4.53, 6.23], [1.97, 0.62, 6.89], [8.26, 3.99, 10.5], [6.48, 1.47, 6.48], [10.46, 0.14, 0.57], [4.19, 0.24, 8.68]]}}, "density": {"method": "The volume that VASP's r²SCAN gave after the learned potential's quench.", "known_error": "Against 31 measured amorphous metals it was 3% high on average, and its root-mean-square error in a change was 9%.", "g_per_cm3": 9.51}}